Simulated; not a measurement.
{"material": "BaHf₀.₇₅Ti₀.₂₅O₃/Ba₀.₅Pb₀.₅SnO₃ on Ba₀.₅Pb₀.₅SnO₃(001)", "family": "junctions of perovskite oxides", "design": {"substrate": "Ba0.5Pb0.5SnO3", "face": "001", "first": "BaHf0.75Ti0.25O3", "second": "Ba0.5Pb0.5SnO3"}, "junction": "BaHf₀.₇₅Ti₀.₂₅O₃/Ba₀.₅Pb₀.₅SnO₃ on Ba₀.₅Pb₀.₅SnO₃(001)", "structure": "perovskite", "substrate": "Ba₀.₅Pb₀.₅SnO₃", "face": "(001)", "method": {"program": "dft", "version": "0.2.0 for most permittivities and relaxations of superlattices", "settings": "PAW at 520 eV. Each layer is relaxed in r²SCAN as a strained bulk crystal. Its band edges are those of a dielectric-dependent hybrid, which is PBE0 with its share of exact exchange set once to the inverse of the layer's electronic permittivity in r²SCAN. r²SCAN adds the shifts from a finer k-mesh and from spin–orbit coupling. The potentials at the atoms of an r²SCAN superlattice line up the two layers, whose middles are held while the interfaces relax, and the barriers are the mean of its two interfaces'."}, "check_against_measurements": {"summary": "The barrier for holes was compared with five measured junctions (Schafranek et al., 2011; Treske et al., 2015; Baniecki et al., 2017; Kim et al., 2019; Hoffmann et al., 2026), which are too few for a verdict. Two of the five are photoemission values that their authors think 0.3 and 0.4 eV too small, and two more junctions were left out since laboratories disagree. Its mean error was 0.58 eV in a value, more than the measured values' mean size of 0.34 eV, and 0.43 eV in a change between two junctions, which beats predicting no change (0.73 eV) only through one of the five. Two barriers calculated as 1.1 eV were measured as 0.16 and 0.30 eV, and one calculated as −0.54 eV as 0.15 eV. HSE06, which hadn't been chosen beforehand, did better on the same five, with 0.37 eV in a value and 0.16 eV in a change. The barrier for electrons did worse than predicting no change, with a mean error of 1.2 eV on six junctions, whose values were derived from valence offsets and gaps, or from tunnelling fits that their authors call underestimates (Kim et al., 2017 and 2019; Cho et al., 2021). Alloys and the gaps are unchecked.", "properties": {"barrier for holes": {"bar": "missed, with too few cases, an error in a change of 0.43 eV, against a bar of 0.35 and 0.73 for predicting no change, and an error in a value of 0.58 eV, against a bar of 0.17", "least_change_taken_as_resolved": "0.75 eV"}}, "failed": {"barrier for electrons": "an error in a change of 0.83 eV, against a bar of 0.13 and 0.27 for predicting no change"}}, "warnings": "An alloy is one small ordered cell, the interfaces are undoped, and the atoms don't vibrate. Whether a layer could be grown, or would relax its strain, separate or take another structure, is untested. Each bulk layer keeps a centre of inversion, so a ferroelectric is calculated unpolarised. The superlattice's free planes can polarise. In five junctions with a titanate, barring their moves in the plane changed the r²SCAN line-up by up to 0.05 eV. Relaxed in the DFT code's r²SCAN, eleven alloys' lattice constants lay from 0.1% below to 0.8% above the interpolated ones, so an alloy's strains can be out by that much. Two B cations in equal amounts are in rock-salt order, whose gap may be far from a random alloy's. The layers share an AO plane at one interface and a BO₂ plane at the other, and the barriers are the mean of the two. Those planes leave no charge even where the cations' valences differ, so any electron gas is left out.", "definitions": "The barrier for electrons is the second layer's conduction edge less the first's, and that for holes is the first's valence edge less the second's. Of the four methods, the last is the result, and the only one that the check against measurements speaks of. The substrate only sets the lattice in the plane. Strain is positive under tension, against a lattice that in an alloy is interpolated linearly between calculated ones.", "barriers_from_the_first_layer_into_the_second_eV": {"r²SCAN": {"electrons": -1.065, "holes": 0.086}, "HSE06": {"electrons": -1.348, "holes": -0.007}, "dielectric-dependent hybrid": {"electrons": -1.395, "holes": -0.04}, "that hybrid with spin–orbit coupling": {"electrons": -1.402, "holes": -0.03}}, "calculated_alignment": "between straddling and staggered, as one barrier is under 0.1 eV", "layers": [{"material": "BaHf₀.₇₅Ti₀.₂₅O₃", "is_an_ordered_model_of_an_alloy": true, "strains_along_the_cell_vectors_in_the_plane_percent": [-0.72, -0.72], "principal_strains_in_the_plane_percent": [-0.72, -0.72], "strain_along_the_growth_percent": 0.41, "mean_bonds_A": {"Hf–O": 2.078, "Ti–O": 2.0}, "mean_B_O_B_angles_degrees": {"in the plane": 179.7, "across the plane": 179.8}, "electronic_permittivity_r2scan": 4.68, "share_of_exact_exchange": 0.214, "orbitals_of_the_edges_r2scan": {"valence": {"O 2p": 1.0}, "conduction": {"O 2p": 0.019, "Hf 5d": 0.23, "Ti 3d": 0.749}}, "gap_eV": {"r²SCAN": 2.944, "HSE06": 4.051, "dielectric-dependent hybrid": 4.462, "that hybrid with spin–orbit coupling": 4.458}, "structure_before_relaxing_A": {"symbols": ["O", "O", "O", "O", "O", "O", "O", "O", "O", "O", "O", "O", "Hf", "Hf", "Hf", "Ti", "Ba", "Ba", "Ba", "Ba"], "cell": [[5.801, 0.0, 0.0], [0.0, 5.801, 0.0], [0.0, 0.0, 8.298843]], "positions": [[1.305225, 1.595275, -0.207477], [4.205725, 1.305225, 0.207477], [1.595275, 4.495775, -0.207477], [4.495775, 4.205725, 0.207477], [0.290041, 0.0, 2.074711], [2.610459, 2.9005, 2.074711], [1.305225, 1.595275, 4.356899], [4.205725, 1.305225, 3.941944], [1.595275, 4.495775, 4.356899], [4.495775, 4.205725, 3.941944], [-0.290041, 0.0, 6.224132], [3.190541, 2.9005, 6.224132], [0.0, 0.0, 0.0], [2.9005, 2.9005, 0.0], [0.0, 0.0, 4.149422], [2.9005, 2.9005, 4.149422], [2.9005, 0.0, 2.074711], [0.0, 2.9005, 2.074711], [2.9005, 0.0, 6.224132], [0.0, 2.9005, 6.224132]]}, "structure_after_relaxing_A": {"symbols": ["O", "O", "O", "O", "O", "O", "O", "O", "O", "O", "O", "O", "Hf", "Hf", "Hf", "Ti", "Ba", "Ba", "Ba", "Ba"], "cell": [[5.801, 0.0, 0.0], [0.0, 5.801, 0.0], [-0.000814, 0.001485, 8.29713]], "positions": [[1.445759, 1.458885, 8.300355], [4.34362, 1.446552, -0.002461], [1.456567, 4.355933, 8.299591], [4.354427, 4.3436, -0.003225], [-0.004009, -0.000353, 2.087094], [2.903764, 2.901287, 2.143017], [1.487954, 1.487895, 4.145937], [4.313457, 1.489104, 4.150514], [1.486729, 4.313382, 4.146616], [4.312232, 4.31459, 4.151193], [5.804195, 0.001839, 6.210037], [2.896423, 2.901198, 6.154113], [0.0, 0.0, 0.0], [2.9005, 2.9005, 0.0], [-0.000407, 0.000743, 4.148565], [2.900093, 2.901243, 4.148565], [2.900079, -0.000152, 2.11191], [-3.4e-05, 2.900377, 2.111892], [2.900108, 0.001637, 6.18522], [-0.00078, 2.902108, 6.185238]]}}, {"material": "Ba₀.₅Pb₀.₅SnO₃", "is_an_ordered_model_of_an_alloy": true, "strains_along_the_cell_vectors_in_the_plane_percent": [0.0, 0.0], "principal_strains_in_the_plane_percent": [0.0, 0.0], "strain_along_the_growth_percent": 0.37, "mean_bonds_A": {"Sn–O": 2.064}, "mean_B_O_B_angles_degrees": {"in the plane": 169.9, "across the plane": 165.9}, "electronic_permittivity_r2scan": 4.87, "share_of_exact_exchange": 0.205, "orbitals_of_the_edges_r2scan": {"valence": {"O 2p": 0.836, "Pb 6s": 0.15, "Pb 6p": 0.006}, "conduction": {"O 2s": 0.172, "O 2p": 0.174, "Sn 5s": 0.612, "Ba 6s": 0.011, "Pb 6s": 0.027}}, "gap_eV": {"r²SCAN": 1.965, "HSE06": 2.696, "dielectric-dependent hybrid": 3.028, "that hybrid with spin–orbit coupling": 3.025}, "structure_before_relaxing_A": {"symbols": ["O", "O", "O", "O", "O", "O", "O", "O", "O", "O", "O", "O", "Sn", "Sn", "Sn", "Sn", "Ba", "Pb", "Ba", "Pb"], "cell": [[5.801, 0.0, 0.0], [0.0, 5.801, 0.0], [0.0, 0.0, 8.203]], "positions": [[1.305225, 1.595275, -0.205096], [4.205725, 1.305225, 0.205096], [1.595275, 4.495775, -0.205096], [4.495775, 4.205725, 0.205096], [0.29002, 0.0, 2.05075], [2.61048, 2.9005, 2.05075], [1.305225, 1.595275, 4.306596], [4.205725, 1.305225, 3.896404], [1.595275, 4.495775, 4.306596], [4.495775, 4.205725, 3.896404], [-0.29002, 0.0, 6.15225], [3.19052, 2.9005, 6.15225], [0.0, 0.0, 0.0], [2.9005, 2.9005, 0.0], [0.0, 0.0, 4.1015], [2.9005, 2.9005, 4.1015], [2.9005, 0.0, 2.05075], [0.0, 2.9005, 2.05075], [2.9005, 0.0, 6.15225], [0.0, 2.9005, 6.15225]]}, "structure_after_relaxing_A": {"symbols": ["O", "O", "O", "O", "O", "O", "O", "O", "O", "O", "O", "O", "Sn", "Sn", "Sn", "Sn", "Ba", "Pb", "Ba", "Pb"], "cell": [[5.801, 0.0, 0.0], [0.0, 5.801, 0.0], [0.0, 0.0, 8.233284]], "positions": [[1.346088, 1.554399, 8.070616], [4.250444, 1.349955, 0.000765], [1.550556, 4.451045, 8.232518], [4.454912, 4.246601, 0.162667], [0.1122, 0.228698, 2.058321], [2.671036, 2.789172, 2.058321], [1.346088, 1.554399, 4.279309], [4.250444, 1.349955, 4.115876], [1.550556, 4.451045, 4.117407], [4.454912, 4.246601, 3.953974], [5.6888, -0.228698, 6.174963], [3.129964, 3.011828, 6.174963], [-0.0, 0.0, -0.0], [2.9005, 2.9005, -0.0], [-0.0, 0.0, 4.116642], [2.9005, 2.9005, 4.116642], [2.932734, -0.032411, 2.058321], [0.134153, 2.765682, 2.058321], [2.868266, 0.032411, 6.174963], [-0.134153, 3.035318, 6.174963]]}}], "superlattice": {"thicknesses_A": {"Ba₀.₅Pb₀.₅SnO₃": 22.6, "BaHf₀.₇₅Ti₀.₂₅O₃": 27.0}, "atoms_held": [1, 3, 6, 8, 11, 14, 17, 20, 23, 26, 29, 31, 34, 36, 39, 42, 45, 48, 51, 53, 56, 59, 63, 66, 70, 73, 76, 79, 82, 85, 89, 92, 95, 98, 102, 105, 108, 111, 115, 118], "structure_before_relaxing_A": {"symbols": ["O", "O", "O", "O", "O", "O", "O", "O", "O", "O", "O", "O", "O", "O", "O", "O", "O", "O", "O", "O", "O", "O", "O", "O", "O", "O", "O", "O", "O", "O", "O", "O", "O", "Sn", "Sn", "Sn", "Sn", "Sn", "Sn", "Sn", "Sn", "Sn", "Sn", "Sn", "Ba", "Ba", "Ba", "Pb", "Pb", "Pb", "Ba", "Ba", "Pb", "Pb", "Pb", "O", "O", "O", "O", "O", "O", "O", "O", "O", "O", "O", "O", "O", "O", "O", "O", "O", "O", "O", "O", "O", "O", "O", "O", "O", "O", "O", "O", "O", "O", "O", "O", "O", "O", "O", "O", "O", "O", "O", "Hf", "Hf", "Hf", "Hf", "Hf", "Hf", "Hf", "Hf", "Hf", "Hf", "Ti", "Ti", "Ti", "Ba", "Ba", "Ba", "Ba", "Ba", "Ba", "Ba", "Ba", "Ba", "Ba", "Ba", "Ba", "Ba"], "cell": [[5.801, 0.0, 0.0], [0.0, 5.801, 0.0], [-0.002646, 0.004826, 49.607204]], "positions": [[1.343442, 1.559225, 49.444536], [1.346088, 1.554399, 8.070616], [1.346088, 1.554399, 16.3039], [4.250444, 1.349955, 8.234049], [4.250444, 1.349955, 16.467333], [1.547911, 4.455871, 49.606438], [1.550556, 4.451045, 8.232518], [1.550556, 4.451045, 16.465802], [4.454912, 4.246601, 8.395951], [4.454912, 4.246601, 16.629235], [0.1122, 0.228698, 2.058321], [0.1122, 0.228698, 10.291605], [0.1122, 0.228698, 18.524889], [2.671036, 2.789172, 2.058321], [2.671036, 2.789172, 10.291605], [2.671036, 2.789172, 18.524889], [1.346088, 1.554399, 4.279309], [1.346088, 1.554399, 12.512593], [1.346088, 1.554399, 20.745877], [4.250444, 1.349955, 4.115876], [4.250444, 1.349955, 12.34916], [4.250444, 1.349955, 20.582444], [1.550556, 4.451045, 4.117407], [1.550556, 4.451045, 12.350691], [1.550556, 4.451045, 20.583975], [4.454912, 4.246601, 3.953974], [4.454912, 4.246601, 12.187258], [4.454912, 4.246601, 20.420542], [5.6888, 5.572302, 6.174963], [5.6888, 5.572302, 14.408247], [3.129964, 3.011828, 6.174963], [3.129964, 3.011828, 14.408247], [3.129964, 3.011828, 22.641531], [-0.0, -0.0, 0.0], [-0.0, 5.801, 8.233284], [-0.0, 5.801, 16.466568], [2.9005, 2.9005, 8.233284], [2.9005, 2.9005, 16.466568], [-0.0, 5.801, 4.116642], [-0.0, 5.801, 12.349926], [-0.0, 5.801, 20.58321], [2.9005, 2.9005, 4.116642], [2.9005, 2.9005, 12.349926], [2.9005, 2.9005, 20.58321], [2.932734, 5.768589, 2.058321], [2.932734, 5.768589, 10.291605], [2.932734, 5.768589, 18.524889], [0.134153, 2.765682, 2.058321], [0.134153, 2.765682, 10.291605], [0.134153, 2.765682, 18.524889], [2.868266, 0.032411, 6.174963], [2.868266, 0.032411, 14.408247], [5.666847, 3.035318, 6.174963], [5.666847, 3.035318, 14.408247], [5.666847, 3.035318, 22.641531], [1.446369, 1.457771, 24.719038], [1.445555, 1.459256, 33.016168], [1.444741, 1.460741, 41.313298], [4.343416, 1.446923, 24.713352], [4.342602, 1.448408, 33.010482], [4.341788, 1.449893, 41.307612], [4.340974, 1.451378, 49.604742], [1.457177, 4.354819, 24.718274], [1.456363, 4.356304, 33.015404], [1.455549, 4.357789, 41.312534], [4.354223, 4.343971, 24.712588], [4.353409, 4.345456, 33.009718], [4.352595, 4.346941, 41.306848], [4.351781, 4.348426, 49.603978], [5.796787, 5.801018, 26.802907], [5.795973, 5.802503, 35.100037], [5.795159, 5.803988, 43.397167], [2.90356, 2.901658, 26.85883], [2.902746, 2.903143, 35.15596], [2.901932, 2.904628, 43.45309], [1.48775, 1.488266, 28.86175], [1.486936, 1.489751, 37.15888], [1.486122, 1.491236, 45.45601], [4.313253, 1.489475, 28.866327], [4.312439, 1.49096, 37.163457], [4.311625, 1.492445, 45.460587], [1.486525, 4.313753, 28.862429], [1.485711, 4.315238, 37.159559], [1.484897, 4.316723, 45.456689], [4.312028, 4.314961, 28.867006], [4.311214, 4.316446, 37.164136], [4.3104, 4.317931, 45.461266], [0.003805, 5.801725, 22.62872], [0.002991, 5.80321, 30.92585], [0.002177, 5.804695, 39.22298], [0.001363, 0.00518, 47.52011], [2.896219, 2.901569, 30.869926], [2.895405, 2.903054, 39.167056], [2.894591, 2.904539, 47.464186], [-0.000204, 5.801371, 24.715813], [-0.001018, 5.802856, 33.012943], [-0.001832, 5.804341, 41.310073], [2.900296, 2.900871, 24.715813], [2.899482, 2.902356, 33.012943], [2.898668, 2.903841, 41.310073], [2.9005, 2.9005, -0.0], [-0.000611, 5.802114, 28.864378], [-0.001425, 5.803599, 37.161508], [-0.002239, 5.805084, 45.458638], [2.899889, 2.901614, 28.864378], [2.899075, 2.903099, 37.161508], [2.898261, 2.904584, 45.458638], [2.899875, 5.801219, 26.827723], [2.899061, 5.802704, 35.124853], [2.898247, 5.804189, 43.421983], [-0.000238, 2.900748, 26.827705], [-0.001052, 2.902233, 35.124835], [-0.001866, 2.903718, 43.421965], [2.900718, 5.801523, 22.603903], [2.899904, 5.803008, 30.901033], [2.89909, 5.804493, 39.198163], [2.898276, 0.004978, 47.495293], [-0.000984, 2.902479, 30.901051], [-0.001798, 2.903964, 39.198181], [5.798388, 2.905449, 47.495311]]}, "structure_after_relaxing_A": {"symbols": ["O", "O", "O", "O", "O", "O", "O", "O", "O", "O", "O", "O", "O", "O", "O", "O", "O", "O", "O", "O", "O", "O", "O", "O", "O", "O", "O", "O", "O", "O", "O", "O", "O", "Sn", "Sn", "Sn", "Sn", "Sn", "Sn", "Sn", "Sn", "Sn", "Sn", "Sn", "Ba", "Ba", "Ba", "Pb", "Pb", "Pb", "Ba", "Ba", "Pb", "Pb", "Pb", "O", "O", "O", "O", "O", "O", "O", "O", "O", "O", "O", "O", "O", "O", "O", "O", "O", "O", "O", "O", "O", "O", "O", "O", "O", "O", "O", "O", "O", "O", "O", "O", "O", "O", "O", "O", "O", "O", "O", "Hf", "Hf", "Hf", "Hf", "Hf", "Hf", "Hf", "Hf", "Hf", "Hf", "Ti", "Ti", "Ti", "Ba", "Ba", "Ba", "Ba", "Ba", "Ba", "Ba", "Ba", "Ba", "Ba", "Ba", "Ba", "Ba"], "cell": [[5.801, 0.0, 0.0], [0.0, 5.801, 0.0], [-0.002646, 0.004826, 49.607204]], "positions": [[1.444674, 1.450163, 49.522233], [1.346088, 1.554399, 8.070616], [1.394766, 1.506588, 16.322384], [4.250444, 1.349955, 8.234049], [4.294988, 1.396306, 16.45741], [1.447174, 4.364108, 49.570288], [1.550556, 4.451045, 8.232518], [1.505915, 4.408499, 16.457986], [4.454912, 4.246601, 8.395951], [4.403539, 4.299111, 16.615353], [0.077496, 0.215051, 2.063505], [0.1122, 0.228698, 10.291605], [0.093538, 0.219716, 18.522779], [2.733762, 2.827016, 2.061929], [2.671036, 2.789172, 10.291605], [2.681816, 2.806662, 18.524776], [1.287449, 1.613862, 4.221398], [1.346088, 1.554399, 12.512593], [1.259554, 1.641681, 20.699869], [4.208358, 1.30333, 4.114935], [4.250444, 1.349955, 12.34916], [4.185553, 1.295399, 20.587323], [1.601799, 4.502239, 4.106773], [1.550556, 4.451045, 12.350691], [1.611697, 4.521462, 20.581161], [4.516589, 4.189741, 3.989826], [4.454912, 4.246601, 12.187258], [4.528957, 4.172096, 20.476895], [5.701618, 5.580217, 6.174797], [5.6888, 5.572302, 14.408247], [3.120451, 3.00221, 6.171731], [3.129964, 3.011828, 14.408247], [3.079967, 2.975774, 22.634907], [0.005288, -0.009444, -0.019121], [0.0, 5.801, 8.233284], [-0.002548, 5.799775, 16.462592], [2.9005, 2.9005, 8.233284], [2.902716, 2.903611, 16.464014], [-0.002124, 5.792293, 4.114733], [0.0, 5.801, 12.349926], [-0.00061, 5.809711, 20.578431], [2.909381, 2.904886, 4.10816], [2.9005, 2.9005, 12.349926], [2.888635, 2.903271, 20.586499], [2.93215, 5.774465, 2.019873], [2.932734, 5.768589, 10.291605], [2.92981, 5.773754, 18.505768], [0.172971, 2.718872, 2.106916], [0.134153, 2.765682, 10.291605], [0.145452, 2.757449, 18.517899], [2.86469, 0.036419, 6.178371], [2.868266, 0.032411, 14.408247], [5.656847, 3.040897, 6.17152], [5.666847, 3.035318, 14.408247], [5.614738, 3.057203, 22.56553], [1.490097, 1.418092, 24.686937], [1.445555, 1.459256, 33.016168], [1.44866, 1.457066, 41.306821], [4.358766, 1.464817, 24.751223], [4.342602, 1.448408, 33.010482], [4.345483, 1.453244, 41.306714], [4.354406, 1.44997, 49.564616], [1.446883, 4.350929, 24.755306], [1.456363, 4.356304, 33.015404], [1.452562, 4.354119, 41.309971], [4.338975, 4.366741, 24.797506], [4.353409, 4.345456, 33.009718], [4.349298, 4.350225, 41.309924], [4.331335, 4.38438, 49.627854], [5.819341, 5.826718, 26.802872], [5.795973, 5.802503, 35.100037], [5.802685, 5.808814, 43.397895], [2.880967, 2.886794, 26.87242], [2.902746, 2.903143, 35.15596], [2.895702, 2.898643, 43.447879], [1.485477, 1.49418, 28.885248], [1.486936, 1.489751, 37.15888], [1.485631, 1.491715, 45.462061], [4.309817, 1.491636, 28.873695], [4.312439, 1.49096, 37.163457], [4.311365, 1.491761, 45.448205], [1.486179, 4.318197, 28.8722], [1.485711, 4.315238, 37.159559], [1.488139, 4.317142, 45.446352], [4.312244, 4.317625, 28.859205], [4.311214, 4.316446, 37.164136], [4.310575, 4.315371, 45.433169], [-0.073616, 5.635268, 22.619028], [-0.00267, 5.80152, 30.927519], [0.002177, 5.804695, 39.22298], [-0.022524, -0.019885, 47.514437], [2.899887, 2.907507, 30.873894], [2.895405, 2.903054, 39.167056], [2.916395, 2.922557, 47.452332], [-0.006522, 5.819067, 24.715448], [-0.001018, 5.802856, 33.012943], [-0.001159, 5.804402, 41.310504], [2.886298, 2.912647, 24.759241], [2.899482, 2.902356, 33.012943], [2.898415, 2.903242, 41.303561], [2.915825, 2.898218, -0.047972], [-0.001402, 5.807318, 28.864464], [-0.001425, 5.803599, 37.161508], [-0.001733, 5.803257, 45.459459], [2.893293, 2.901711, 28.878593], [2.899075, 2.903099, 37.161508], [2.903935, 2.907282, 45.437664], [2.899055, 5.805882, 26.84102], [2.899061, 5.802704, 35.124853], [2.898428, 5.80467, 43.419007], [-0.010075, 2.912753, 26.821993], [-0.001052, 2.902233, 35.124835], [-0.000614, 2.902977, 43.421484], [2.867729, 5.833966, 22.679742], [2.900074, 5.803378, 30.902767], [2.89909, 5.804493, 39.198163], [2.897617, 0.004799, 47.479531], [-0.00272, 2.9049, 30.900581], [-0.001798, 2.903964, 39.198181], [5.807262, 2.90087, 47.500614]]}}, "run_times": ["r²SCAN relaxation of a strained layer in the DFT code, 4 runs (20 atoms): 36 to 68 s each on 16 vCPUs (AMD EPYC).", "r²SCAN bands and permittivity of a strained layer in the DFT code, 2 runs (20 atoms): 166 to 222 s each on 16 vCPUs (Intel Xeon).", "r²SCAN, HSE06, dielectric-dependent hybrid and spin–orbit levels of a strained layer in the DFT code, 2 runs (20 atoms): 121 to 199 s each on 16 vCPUs (AMD EPYC).", "r²SCAN relaxation of the superlattice (120 atoms): 236 s on 16 vCPUs (AMD EPYC)."]}